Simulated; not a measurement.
{"formula": "Ag5(AsO4)F2", "space_group": "Amm2", "property": "band gap", "method": {"name": "HSE06, without phonons or spin–orbit coupling, but for the values that name the coupling", "program": "dft", "known_error": "In our tests on 80 compounds of Cu or Ag, HSE06 missed the measured gap by 0.35 eV on average, and was usually too narrow."}, "notes": ["HSE06's band edges were sought on its k-mesh, at points where the ground state's bands lie at or near their edges, and where its own levels pointed to a narrower gap. So a place that symmetry doesn't fix is usually taken from those bands, and is only rough.", "The change that spin–orbit coupling makes to the gap is from HSE06 made self-consistent with it.", "Coordinates of k are in the reciprocal axes of the conventional cell."], "structure": {"cell": {"a": 6.999, "b": 8.876, "c": 5.589}, "sites": [["Ag", "2a", 0, 0, 0], ["Ag", "8f", 0.2524, 0.1676, 0.3994], ["As", "2b", 0.5, 0, 0.8868], ["O", "4c", 0.3073, 0, 0.0715], ["O", "4e", 0.5, 0.1576, 0.7152], ["F", "4d", 0, 0.1876, 0.6691]], "relaxed_in": "r²SCAN", "starting_structure": "a calculated one from the Alexandria database"}, "values": {"band_gap_eV": 1.17, "gap_type": "indirect", "valence_top_at": "near k = (0.5, 0, 0.6)", "conduction_bottom_at": "Γ", "least_direct_gap_eV": 1.52, "least_direct_gap_at": "Γ", "band_gap_with_spin_orbit_eV": 1.15, "least_direct_gap_with_spin_orbit_eV": 1.49}, "ground_state": {"method": "r²SCAN", "program": "dft", "energy_above_hull_meV_per_atom": 24, "band_gap_eV": 0.09, "magnetic_order": "none"}, "run_times": {"this_property": ["HSE06 single point with band energies (12 atoms, 90 k-points, bands at 3 k-points): 39 s on 16 vCPUs (AMD EPYC).", "r²SCAN+SOC single point with band energies (12 atoms, 144 k-points, with a search for the band edges over many further k-points): 30 s on 16 vCPUs (AMD EPYC).", "HSE06+SOC single point (12 atoms, 90 k-points): 3.8 min on 16 vCPUs (AMD EPYC).", "Together these used 79 vCPU-minutes."]}}